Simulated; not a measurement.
{"material": "amorphous SiO₂/largely crystalline HfO₂ with an oxide layer of 50% Al and 50% Y", "family": "dipole layers between amorphous silica and largely crystalline hafnia", "design": {"dopant": "Y", "codopant": "Al", "share": 50}, "added_cations_1e14_per_cm2": {"Al": 3.63, "Y": 3.63}, "method": "Learned potentials made this structure. NEP89 quenched the two films, and PET-MAD relaxed them, and then, with every mass set to 25 u, melted the middle of the stack at 5000 K, held it at 3200 K for 4.5 ps, cooled it to 1400 K in 9 ps and then to 100 K, and relaxed it. r²SCAN at 500 eV (PAW, Γ point, dipole correction) then relaxed it for up to 12 steps, towards 0.12 eV/Å. Atoms tagged 0 stayed where the potentials put them, and those tagged 2 moved as one body. The undoped stacks' and crystalline oxides' values were calculated beforehand in the DFT code, with the same PAW files. A threshold shift is the vacuum step of a blank, which is the same stack with a layer of HfO₂, less this stack's.", "check_against_measurements": "This method missed its check: for six elements, differences between mean shifts were 0.32 V off, where 0.25 was allowed and predicting no change gives 0.44. That supports a large change's direction, and not its size. The other quantities are unchecked. Measured with Al alone, in other stacks: +40 mV for each 10¹⁴/cm² (Suarez-Segovia et al., IEEE Electron Device Letters), and +0.12 V for 0.56 nm of its oxide (Zheng et al., IEEE Transactions on Electron Devices, 2022). Measured with Y alone, in other stacks: −0.14 V for 0.1 nm of its oxide, and −0.22 V for 0.7 nm (Zheng et al., IEEE Transactions on Electron Devices, 2022).", "limits": "There is no silicon channel, gate metal or fixed charge, and the layer was put at the interface by hand. The potentials have no explicit long-range electrostatics. PET-MAD's energies favour large dipoles more than r²SCAN's do, so it probably exaggerates differences between layers. The slab's free faces can set its gap. The melt's height is fixed by an assumed volume for each oxide, which the added thickness mostly repeats.", "note": "This is one small glass. Its step scatters from glass to glass by 0.6 to 1.2 V, depending on the layer, so only the mean of many is a prediction. A state's shares are as the DFT code divides it among the atoms, and another division would give other shares.", "zero_of_the_shifts": "The blank only adds HfO₂ to HfO₂, which should shift nothing, yet its vacuum step lies 0.26 ± 0.05 V from that of the stack with no layer, for an unknown cause. So the zero of these shifts is unsure by about that much, and those from the blank were mostly more negative than the measured ones. This layer's mean shift is negative from the blank and positive from the stack with no layer, so the calculation doesn't show which way it moves a threshold.", "threshold_shift_of_all_cells_V": {"mean": -0.181, "standard_error": 0.07, "cells": 128, "mean_from_the_stack_with_no_layer": 0.084}, "r2SCAN": {"vacuum_step_hafnia_less_silica_eV": -1.269, "slab_gap_eV": 4.293, "highest_filled_state_shares": {"O": 0.96, "Si": 0.0, "Hf": 0.03, "Al": 0.0, "Y": 0.01}, "lowest_empty_state_shares": {"O": 0.4, "Si": 0.0, "Hf": 0.58, "Al": 0.01, "Y": 0.01}, "threshold_shift_V": -0.083, "largest_force_left_eV_per_angstrom": 0.113, "dopants": {"Al": {"effective_coordination_number": 3.72, "oxygen_bond_angstrom": 1.75, "share_of_its_oxygens_on_Si": 0.25, "share_of_its_oxygens_on_Hf": 0.67}, "Y": {"effective_coordination_number": 5.04, "oxygen_bond_angstrom": 2.239, "share_of_its_oxygens_on_Si": 0.32, "share_of_its_oxygens_on_Hf": 0.74}}, "Si_O_Si_bridges": 44, "oxygens_on_one_Si": 8, "O_O_bonds": 0}, "structure_from_the_learned_potentials": {"cell_angstrom": [10.5, 10.5, 29.0], "elements": "O O O O Si O O Si O Si O Si O O O O O Si Si O O Si Si Si O Si O O O Si O O O Si Si O O O Si O Si O O Si O Si O O Si O O O O O Si O O O O O O Si O Si Si O O O Si O O Si O O Hf O O O O O Hf O Hf Hf O O O Hf Hf O Hf Hf O O Hf Hf O O O O O O O O O Hf O O Hf Hf O O O O O O O Hf O O O Hf Hf Hf O Hf Hf O O O Hf O O O Hf O O O Hf O Hf O Hf O O O O O O O Al Y O Al O Y O Y O Al Y O O Al", "tags": "11101010110011101010101001111111010100000111000000000001100111001111000111221212221211212222211111112212122121221211212111211122221221122111212211111111111111111111", "positions_angstrom": [[9.653, 6.192, 14.009], [9.055, 9.127, 11.875], [9.778, 2.258, 12.135], [5.884, 2.443, 5.621], [0.697, 1.68, 11.63], [0.564, 1.267, 5.536], [7.223, 1.998, 12.465], [8.22, 1.629, 8.421], [7.746, 8.283, 9.781], [3.179, 5.866, 10.358], [4.979, 0.571, 7.386], [3.121, 4.092, 7.804], [6.405, 9.018, 11.986], [0.455, 8.87, 10.039], [1.548, 5.827, 13.884], [8.508, 2.124, 5.381], [7.892, 6.753, 11.868], [9.2, 8.319, 5.998], [1.625, 8.187, 9.137], [8.0, 7.351, 5.392], [5.662, 1.025, 9.891], [5.835, 0.018, 8.639], [7.717, 8.358, 11.384], [1.862, 1.843, 8.898], [3.276, 1.653, 5.752], [4.319, 8.009, 9.09], [8.364, 1.994, 9.972], [3.41, 4.786, 9.203], [10.344, 5.68, 11.563], [0.363, 6.356, 12.938], [8.82, 6.003, 9.46], [1.862, 6.713, 9.816], [7.012, 6.582, 7.669], [8.816, 5.61, 11.017], [3.934, 6.487, 6.291], [3.035, 8.958, 9.368], [9.583, 1.3, 7.618], [5.411, 6.386, 5.596], [4.66, 1.943, 6.571], [0.157, 7.94, 5.349], [6.974, 6.236, 6.068], [0.752, 0.078, 12.087], [3.191, 1.783, 9.816], [8.331, 2.574, 11.484], [1.915, 0.639, 7.806], [9.534, 1.0, 6.014], [1.792, 3.168, 7.936], [2.84, 7.321, 5.431], [8.152, 7.243, 8.629], [7.395, 0.229, 8.233], [2.162, 9.77, 5.546], [4.149, 7.168, 7.732], [7.429, 4.682, 5.75], [3.195, 5.057, 6.516], [1.643, 8.293, 5.928], [4.114, 10.469, 11.586], [4.434, 6.938, 10.304], [9.048, 9.944, 5.747], [7.467, 2.858, 7.663], [8.153, 4.207, 11.366], [4.633, 2.568, 11.884], [5.016, 9.653, 12.66], [4.41, 3.12, 7.66], [1.981, 0.748, 6.161], [4.384, 1.371, 10.814], [0.679, 1.729, 9.99], [5.556, 8.987, 8.927], [1.85, 2.547, 12.279], [7.337, 3.072, 6.055], [9.196, 7.953, 7.601], [1.437, 8.235, 7.525], [0.158, 9.154, 11.614], [10.362, 1.029, 16.608], [6.771, 1.709, 15.66], [2.223, 0.586, 23.223], [0.47, 6.985, 23.647], [2.686, 2.882, 17.047], [2.226, 9.833, 21.639], [5.569, 3.14, 17.978], [5.724, 9.84, 21.636], [9.222, 0.588, 23.221], [5.723, 7.313, 21.836], [0.627, 2.522, 17.641], [5.723, 0.59, 23.22], [7.518, 8.578, 20.019], [0.525, 3.346, 19.939], [5.723, 2.063, 21.83], [5.913, 2.41, 13.906], [7.474, 8.427, 22.119], [7.474, 4.545, 23.592], [5.723, 5.84, 23.224], [0.474, 3.173, 22.121], [3.974, 4.544, 23.596], [7.373, 3.708, 19.917], [5.832, 9.911, 19.405], [9.231, 4.453, 19.436], [7.211, 0.708, 18.844], [9.515, 8.146, 17.623], [6.486, 4.235, 14.13], [3.552, 5.666, 19.125], [0.473, 4.543, 23.593], [9.224, 7.308, 21.826], [0.235, 6.191, 19.949], [7.476, 6.987, 23.646], [9.042, 3.004, 17.937], [7.474, 3.177, 22.119], [2.223, 7.306, 21.833], [6.913, 7.722, 15.46], [3.972, 8.425, 22.123], [9.368, 7.863, 19.61], [7.473, 9.795, 23.594], [0.472, 9.792, 23.59], [0.507, 4.665, 17.864], [2.223, 2.056, 21.832], [4.093, 0.539, 19.864], [3.998, 8.566, 19.895], [3.971, 6.986, 23.651], [5.489, 4.571, 19.418], [9.224, 2.059, 21.832], [8.348, 6.173, 18.997], [3.94, 3.303, 19.96], [1.75, 5.029, 19.61], [3.972, 3.176, 22.121], [0.097, 5.313, 15.786], [5.894, 5.937, 17.953], [2.316, 9.885, 19.575], [2.223, 5.836, 23.225], [5.722, 4.591, 21.638], [3.972, 1.736, 23.647], [3.974, 9.794, 23.596], [3.874, 1.897, 18.388], [7.472, 1.737, 23.645], [9.221, 9.836, 21.636], [0.532, 8.868, 20.063], [7.242, 2.123, 17.535], [9.224, 4.585, 21.635], [0.473, 1.734, 23.651], [1.307, 6.745, 16.351], [7.45, 7.037, 17.287], [2.049, 8.742, 17.965], [9.223, 5.839, 23.219], [0.835, 9.1, 15.394], [0.474, 8.422, 22.118], [2.225, 4.585, 21.64], [3.11, 5.12, 11.759], [4.902, 0.438, 17.469], [6.058, 8.591, 17.836], [8.579, 5.639, 16.23], [0.812, 3.471, 15.522], [0.792, 7.942, 12.57], [2.47, 2.747, 15.26], [2.516, 7.821, 14.46], [3.767, 3.298, 14.205], [3.253, 3.541, 12.506], [2.255, 1.059, 14.918], [5.53, 9.586, 15.79], [3.947, 8.174, 15.973], [4.037, 7.442, 17.972], [1.836, 1.157, 18.695], [0.87, 0.299, 15.457], [7.478, 6.044, 14.199], [4.187, 8.453, 13.284], [5.449, 0.204, 13.831], [0.682, 8.271, 16.961]]}, "structure_after_r2SCAN": {"cell_angstrom": [10.5, 10.5, 29.0], "elements": "O O O O Si O O Si O Si O Si O O O O O Si Si O O Si Si Si O Si O O O Si O O O Si Si O O O Si O Si O O Si O Si O O Si O O O O O Si O O O O O O Si O Si Si O O O Si O O Si O O Hf O O O O O Hf O Hf Hf O O O Hf Hf O Hf Hf O O Hf Hf O O O O O O O O O Hf O O Hf Hf O O O O O O O Hf O O O Hf Hf Hf O Hf Hf O O O Hf O O O Hf O O O Hf O Hf O Hf O O O O O O O Al Y O Al O Y O Y O Al Y O O Al", "tags": "11101010110011101010101001111111010100000111000000000001100111001111000111221212221211212222211111112212122121221211212111211122221221122111212211111111111111111111", "positions_angstrom": [[9.538, 6.33, 13.997], [8.987, 9.17, 11.836], [9.742, 2.296, 12.124], [5.884, 2.443, 5.621], [0.653, 1.707, 11.612], [0.564, 1.267, 5.536], [7.184, 2.027, 12.474], [8.22, 1.629, 8.421], [7.712, 8.287, 9.762], [3.148, 5.883, 10.35], [4.979, 0.571, 7.386], [3.121, 4.092, 7.804], [6.339, 9.009, 11.975], [0.418, 8.902, 10.012], [1.452, 5.925, 13.905], [8.508, 2.124, 5.381], [7.834, 6.77, 11.844], [9.2, 8.319, 5.998], [1.602, 8.204, 9.137], [8.0, 7.351, 5.392], [5.657, 1.041, 9.885], [5.835, 0.018, 8.639], [7.659, 8.375, 11.361], [1.862, 1.843, 8.898], [3.276, 1.653, 5.752], [4.299, 8.014, 9.087], [8.345, 1.988, 9.976], [3.386, 4.798, 9.2], [10.282, 5.683, 11.601], [0.272, 6.43, 12.946], [8.823, 6.013, 9.462], [1.828, 6.732, 9.822], [7.012, 6.582, 7.669], [8.769, 5.622, 11.019], [3.934, 6.487, 6.291], [3.016, 8.963, 9.366], [9.583, 1.3, 7.618], [5.411, 6.386, 5.596], [4.66, 1.943, 6.571], [0.157, 7.94, 5.349], [6.974, 6.236, 6.068], [0.695, 0.11, 12.066], [3.188, 1.823, 9.809], [8.289, 2.59, 11.478], [1.915, 0.639, 7.806], [9.534, 1.0, 6.014], [1.792, 3.168, 7.936], [2.84, 7.321, 5.431], [8.152, 7.243, 8.629], [7.395, 0.229, 8.233], [2.162, 9.77, 5.546], [4.149, 7.168, 7.732], [7.429, 4.682, 5.75], [3.195, 5.057, 6.516], [1.643, 8.293, 5.928], [4.067, 10.485, 11.53], [4.411, 6.942, 10.297], [9.048, 9.944, 5.747], [7.467, 2.858, 7.663], [8.094, 4.218, 11.336], [4.592, 2.581, 11.892], [4.929, 9.642, 12.617], [4.41, 3.12, 7.66], [1.981, 0.748, 6.161], [4.373, 1.389, 10.799], [0.667, 1.74, 9.975], [5.534, 8.996, 8.933], [1.804, 2.57, 12.264], [7.337, 3.072, 6.055], [9.196, 7.953, 7.601], [1.437, 8.235, 7.525], [0.091, 9.197, 11.578], [10.213, 1.177, 16.574], [6.58, 1.738, 15.674], [2.032, 0.856, 23.176], [0.28, 7.255, 23.6], [2.519, 3.099, 17.026], [2.035, 10.103, 21.591], [5.391, 3.336, 17.945], [5.533, 10.11, 21.588], [9.031, 0.857, 23.174], [5.532, 7.583, 21.789], [0.445, 2.69, 17.593], [5.532, 0.86, 23.172], [7.342, 8.817, 19.974], [0.336, 3.577, 19.908], [5.532, 2.333, 21.782], [5.828, 2.463, 13.867], [7.283, 8.697, 22.072], [7.283, 4.814, 23.545], [5.532, 6.109, 23.177], [0.284, 3.442, 22.074], [3.783, 4.814, 23.548], [7.187, 3.94, 19.866], [5.64, 10.126, 19.375], [9.055, 4.664, 19.388], [7.03, 0.932, 18.84], [9.343, 8.337, 17.563], [6.444, 4.265, 14.122], [3.379, 5.916, 19.074], [0.282, 4.812, 23.545], [9.033, 7.578, 21.779], [0.079, 6.408, 19.882], [7.285, 7.257, 23.599], [8.867, 3.175, 17.904], [7.283, 3.447, 22.071], [2.032, 7.575, 21.786], [6.762, 7.863, 15.408], [3.781, 8.695, 22.076], [9.193, 8.078, 19.559], [7.283, 10.064, 23.547], [0.281, 10.062, 23.542], [0.314, 4.846, 17.815], [2.032, 2.325, 21.784], [3.901, 0.787, 19.866], [3.819, 8.807, 19.825], [3.78, 7.255, 23.604], [5.3, 4.799, 19.36], [9.033, 2.328, 21.784], [8.176, 6.385, 18.964], [3.733, 3.566, 19.908], [1.589, 5.239, 19.553], [3.782, 3.446, 22.073], [-0.039, 5.475, 15.785], [5.716, 6.135, 17.887], [2.131, 10.104, 19.525], [2.032, 6.106, 23.177], [5.532, 4.861, 21.59], [3.782, 2.005, 23.6], [3.784, 10.064, 23.549], [3.695, 2.107, 18.379], [7.281, 2.007, 23.597], [9.03, 10.106, 21.589], [0.347, 9.097, 20.005], [7.063, 2.315, 17.522], [9.033, 4.855, 21.588], [0.282, 2.004, 23.603], [1.168, 6.92, 16.34], [7.279, 7.218, 17.242], [1.865, 8.988, 17.89], [9.032, 6.108, 23.171], [0.671, 9.253, 15.317], [0.283, 8.692, 22.071], [2.034, 4.854, 21.592], [3.065, 5.135, 11.748], [4.709, 0.607, 17.491], [5.918, 8.781, 17.806], [8.422, 5.795, 16.205], [0.651, 3.628, 15.481], [0.71, 7.994, 12.538], [2.329, 2.921, 15.244], [2.41, 7.955, 14.428], [3.674, 3.389, 14.195], [3.197, 3.564, 12.488], [2.12, 1.228, 14.942], [5.474, 9.826, 15.809], [3.831, 8.446, 15.901], [3.862, 7.677, 17.893], [1.651, 1.375, 18.664], [0.738, 0.445, 15.44], [7.35, 6.146, 14.199], [4.035, 8.438, 13.136], [5.346, 0.219, 13.772], [0.515, 8.454, 16.9]]}, "run_times": ["melt and quench of 2 cells with the learned potential PET-MAD, 64 runs (164 atoms): 1,967 to 5,320 s each on 4 vCPUs (AMD EPYC, Intel Xeon).", "r²SCAN relaxation, 128 runs (164 atoms): 101 to 835 s each on 16 vCPUs (AMD EPYC, Intel Xeon).", "HSE06 single point, 4 runs (164 atoms): 487 to 615 s each on 16 vCPUs (AMD EPYC)."]}